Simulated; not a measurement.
{"formula": "Cs3CrBr6", "space_group": "P2_1/c", "property": "effective masses", "method": {"name": "r²SCAN+U+rVV10 without spin–orbit coupling or phonons, as the bare bands' conductivity masses, averaged over each edge's carriers at 300 K", "program": "The DFT code and BoltzTraP2 26.3.1"}, "notes": ["A carrier's mass is the harmonic mean over directions.", "The distance to the next band is the least at one k-point, among the states within 0.1 eV of the edge.", "The moments are held in their order, which a real crystal may have lost at 300 K. Another order, even of nearly the same energy, can halve or double a heavy mass.", "Values are capped at 50 mₑ. A heavier mass is only rough, and the interpolation's noise can make it far too light.", "These masses can depend strongly on the U, and with the same U two codes differed by a quarter in one of our tests. Real carriers in such a crystal may hop as small polarons, which are left out.", "Coordinates of k are in the reciprocal axes of the conventional cell.", "The remaining notes are on the crystal's structure and ground state.", "In our tests on five chlorides and bromides, the gap in r²SCAN with a U was up to 1.5 eV too narrow.", "r²SCAN+U+rVV10 can choose the wrong magnetic order, or give one to a crystal that really has none."], "caution": "Some of these results are doubtful; see the notes after them.", "values": {"electron_mass_mₑ": 3.3, "electron_masses_by_direction_mₑ": {"normal to the ab plane": 3.0, "along b": 3.2, "along a": 3.9}, "electron_density_of_states_mass_mₑ": 5.3, "effective_density_of_conduction_states_at_300_K_per_cm3": 3.1e+20, "conduction_bottom_at": "zone-boundary point k = (0.5, 0.5, −0.5)", "distance_to_the_next_conduction_band_of_its_spin_eV": 0.02, "hole_mass_mₑ": 9.5, "hole_masses_by_direction_mₑ": {"along b": 5.5, "at 2° from a": 8.2, "at 2° from the normal to the ab plane": "over 50"}, "hole_density_of_states_mass_mₑ": 9.6, "effective_density_of_valence_states_at_300_K_per_cm3": 7.5e+20, "valence_top_at": "zone-boundary point k = (0, 0.5, 0.5)", "distance_to_the_next_valence_band_of_its_spin_eV": 0.0}, "structure": {"cell": {"a": 7.781, "b": 8.489, "c": 14.015, "beta": 123.82}, "sites": [["Cs", "2a", 0, 0, 0], ["Cs", "4e", 0.2817, 0.0691, 0.7542], ["Cr", "2d", 0.5, 0, 0.5], ["Br", "4e", 0.2217, 0.0164, 0.2882], ["Br", "4e", 0.2548, 0.6525, 0.0301], ["Br", "4e", 0.3816, 0.2423, 0.0362]], "relaxed_in": "r²SCAN+U+rVV10 (U = 1 eV on Cr)", "starting_structure": "a calculated one from the Alexandria database"}, "ground_state": {"method": "r²SCAN+U+rVV10", "program": "dft", "energy_above_hull_meV_per_atom": 56, "magnetic_order": "antiferromagnetic", "kind_of_order_is_decided_in_this_method": false}, "notes_on_the_results": {"notes": ["Holes, whose edge lies at the zone-boundary point k = (0, 0.5, 0.5): 5.49 mₑ along b, 8.18 at 2° from a and 100 at 2° from the normal to the ab plane, with a harmonic mean of 9.54. Their density-of-states mass, with all bands and valleys, is 9.61 mₑ. At the edge's own wavevector, the next band of its spin lies 0.01 eV lower. Among the states within 0.1 eV of the edge, that vertical distance falls to zero.", "The remaining notes are on the crystal's structure and ground state.", "The magnetic order is undecided, since the lowest states are too close to rank with confidence. The spins lie 7.8 Å or more apart and hardly couple, so they would be paramagnetic at all but the lowest temperatures."], "on_the_method": {"known_error": "We have no test on magnets or on bands as narrow as its electrons' and holes', whose masses depend strongly on the functional and the U, and whose real carriers often hop as small polarons."}}, "run_times": {"this_property": ["r²SCAN+U+rVV10 single point with band energies, 5 runs (20 atoms, 60 k-points, spin-polarised): from 35 s (bands at 37 k-points) to 2.2 min (bands at 320 k-points) on 16 vCPUs (AMD EPYC), summing to 7.3 min.", "BoltzTraP2, band interpolation and Boltzmann transport (20 atoms, 30 bands, 554 irreducible k-points): 7 s on 4 vCPUs (AMD EPYC).", "Together these used 2.0 vCPU-hours."]}}